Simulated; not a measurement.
{"formula": "YCd2NpO6", "space_group": "R3", "property": "electric field gradients and quadrupole couplings", "method": {"name": "r²SCAN+U (U = 1 eV on Np)", "program": "dft", "known_error": "In our tests on 74 crystals, none a known magnet or with a U, 83 quadrupole couplings lay typically 10% from the measured ones, but small ones can be far off, and in four salts with nearly degenerate d orbitals Fe's Mössbauer splittings were mostly 1.6 to 3 times too large."}, "notes": ["The gradients are for atoms at rest. Vzz is the tensor's principal value of largest size. A coupling is the size of eQVzz/h, for the isotope's tabulated quadrupole moment Q (Stone, IAEA, INDC(NDS)-0833, 2021). A site's number counts its element's sites in the structure's order.", "Spin–orbit coupling is left out, which can move the gradients at and beside Np. In our tests it moved some heavy elements' by next to nothing, and Bi's in Bi₂Se₃ by over half.", "The gradients are those of the magnetic state, whose order, uneven filling of the orbitals or slight distortion can give a site a gradient or an asymmetry that the structure's symmetry forbids. Where it makes a site's atoms differ, the largest is given. An NQR line leaves out the hyperfine field of that order, which would split it.", "The remaining notes are on the crystal's structure and ground state.", "The ground state's moments on neptunium are the spins alone, without the orbital moments that spin–orbit coupling brings. The real moments on neptunium, and their order, may be quite different, or they may vanish.", "With spin–orbit coupling a gap in r²SCAN+U is usually too narrow, so it needn't be nearer the real one than the gap without.", "r²SCAN+U can choose the wrong magnetic order, or give one to a crystal that really has none."], "caution": "The crystal's structure or ground state is in some doubt; see the notes after the results.", "values": {"sites": {"Y": {"Vzz_1e21_V_per_m2": 1.44, "asymmetry": 0.0}, "Cd1": {"Vzz_1e21_V_per_m2": 8.45, "asymmetry": 0.0}, "Cd2": {"Vzz_1e21_V_per_m2": 9.06, "asymmetry": 0.0}, "Np": {"Vzz_1e21_V_per_m2": null}, "O1": {"Vzz_1e21_V_per_m2": 3.01, "asymmetry": 0.61, "Vzz_axis": "towards a neighbouring Cd", "isotope": "17O", "quadrupole_coupling_size_MHz": 1.86, "highest_NQR_line_MHz": 0.526}, "O2": {"Vzz_1e21_V_per_m2": 2.98, "asymmetry": 0.42, "Vzz_axis": "at 70° to its shortest bond (to Np)", "isotope": "17O", "quadrupole_coupling_size_MHz": 1.84, "highest_NQR_line_MHz": 0.535}}}, "structure": {"cell": {"a": 5.706, "c": 15.213}, "sites": [["Y", "3a", 0, 0, 0], ["Cd", "3a", 0, 0, 0.216], ["Cd", "3a", 0, 0, 0.7215], ["Np", "3a", 0, 0, 0.5046], ["O", "9b", 0.0101, 0.3768, 0.7648], ["O", "9b", 0.0205, 0.7193, 0.5952]], "relaxed_in": "r²SCAN+U (U = 1 eV on Np)", "starting_structure": "a calculated one from the Alexandria database"}, "ground_state": {"method": "r²SCAN+U", "program": "dft", "energy_above_hull_meV_per_atom": 74, "magnetic_order": "ferromagnetic", "kind_of_order_is_decided_in_this_method": false}, "notes_on_the_results": {"notes": ["In 10²¹ V/m², Vzz comes out as +10.8 (asymmetry 0.00) at Np. That isn't given as a value, since the f shell may be partly filled, and this calculation can't be relied on for which of its orbitals are filled.", "By Löwdin's projections, O1's p orbital along the axis of Vzz holds 1.65 electrons, and the two across it 1.68 each on average; O2's p orbital along the axis of Vzz holds 1.66 electrons, and the two across it 1.68 each on average. These counts move charge from anions to cations, so they compare only between sites with like neighbours, and to about 0.03 electron. In our tests an imbalance of under 0.2 electron followed the gradient poorly.", "The remaining notes are on the crystal's structure and ground state.", "The magnetic order is undecided, since the lowest states are too close to rank with confidence.", "The gap depends on the order: in r²SCAN+U and on the same k-points, another state, with opposed spins and no net moment, has a gap that is 0.10 eV wider.", "The electrons with a U may settle in several states, and this is the lowest that a search found in this cell."]}, "run_times": {"this_property": ["r²SCAN+U single point with electric field gradients (10 atoms, 392 k-points, spin-polarised): 36 s on 16 vCPUs (Intel Xeon).", "r²SCAN+U single point (10 atoms, 392 k-points, spin-polarised): 33 s on 16 vCPUs (Intel Xeon).", "Together these used 18 vCPU-minutes."]}}